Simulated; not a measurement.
{"formula": "Ba2CuScO4", "space_group": "P4/mmm", "property": "large polarons", "method": {"name": "r²SCAN, by Fröhlich's model and Feynman's solution of it, from the band masses, the Born charges and the vibrations at Γ", "program": "dft", "known_error": "In our tests on six simple semiconductors and halides, the electrons' coupling lay within 20% of the value that follows from measurements in five (listed by Devreese, arXiv:cond-mat/0004497) and was half of it in CuCl (whose measured phonon we took from memory), and holes, edges of d or f bands and compounds of Pb, Bi or Po weren't tested."}, "notes": ["Masses are in electron masses, at the polar phonons' energy from each band edge, and α is the Fröhlich coupling. The model leaves out short-range forces, which can trap a carrier whatever its α.", "The remaining notes are on the crystal's structure and ground state.", "r²SCAN puts Cu's and Ag's filled d levels too high, so such a compound's gap is typically 0.8 to 1.5 eV too narrow, and can close."], "structure": {"cell": {"a": 4.132, "c": 7.957}, "sites": [["Ba", "2g", 0, 0, 0.2675], ["Cu", "1c", 0.5, 0.5, 0], ["Sc", "1d", 0.5, 0.5, 0.5], ["O", "2e", 0, 0.5, 0.5], ["O", "2h", 0.5, 0.5, 0.2244]], "relaxed_in": "r²SCAN", "starting_structure": "a calculated one from the Materials Project"}, "values": {"electron_frohlich_coupling": 3.7, "electron_polaron_binding_meV": 198, "electron_polaron_mass_m_e": 3.9, "hole_frohlich_coupling": null, "hole_polaron_binding_meV": null, "hole_polaron_mass_m_e": null, "mean_longitudinal_polar_phonon_meV": 51}, "ground_state": {"method": "r²SCAN", "program": "dft", "energy_above_hull_meV_per_atom": 0, "magnetic_order": "none"}, "notes_on_the_results": {"notes": ["ε∞ is 4.45 and ε₀ is 18.3, and 1/ε∞ − 1/ε₀, as a mean over directions, is 0.169. The longitudinal polar modes that screen most lie between 24 and 86 meV. One mean stands for them only roughly.", "Electrons, at X: the conductivity mass is 1.7, and α uses ⟨√m⟩² = 1.7. Summed over the polar modes, α is 3.70, and with a mean phonon of 51 meV the length √(ħ/2mω) is 6.7 Å. The polaron is bound by 198 meV, and its mass is 3.9.", "Holes, at Z: the conductivity mass is 1.9, and α uses ⟨√m⟩² = 1.8, over 2 bands. Summed over the polar modes, α is 3.90, and with a mean phonon of 50 meV the length √(ħ/2mω) is 6.4 Å. The polaron is bound by 208 meV, and its mass is 5.3. The bands' mixing, which is left out, would make the polaron heavier. By direction and band, the masses run from about 1.1 to 5.9 or more, so one mass stands for them only roughly. None of these numbers for the holes counts as a value, since in r²SCAN another valley at M, or a flat stretch of the band, lies within 0.05 eV of their edge, and the model leaves that out."]}, "run_times": {"this_property": ["r²SCAN DFPT Γ-point phonons, permittivity and Born charges with their ground state (8 atoms, 100 k-points, further k-points of its own for the field's response): 17 s on 16 vCPUs (AMD EPYC).", "r²SCAN single point with band energies, 5 runs (8 atoms, 64 k-points): from 6 s (bands at 3 k-points) to 9 s (bands at 14 k-points) on 4 vCPUs (AMD EPYC), summing to 39 s.", "Together these used 7.1 vCPU-minutes."]}}